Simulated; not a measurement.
{"material": "NiAl(110) on NiGe(210) (MnP structure)", "family": "metal films on silicides and a germanide", "design": {"metal": "NiAl(110)", "substrate": "NiGe(210)"}, "interface": "NiAl(110) on NiGe(210) (MnP structure)", "metal_structure": "caesium chloride", "model": "A clean film on a clean face, at 0 K. It is strained to a common cell with at least six of its atoms to a layer, and never to a smaller one or a multiple of that, even where the two lattices match, so it usually meets the face at many different sites. The work of adhesion is the work to part them, or twice the metal's surface energy if that is less. The contact angle follows from it by the Young–Dupré equation.", "method": "r²SCAN+rVV10 with PAW at 450 eV, in the DFT code. The learned potential PET-MAD searched for the face's reconstruction and the film's placing, and DFT relaxed the lowest that it found, with the ceramic's lower half held and the film's outer layers rigid. There is no dipole correction. Each material's crystal and surface energy, and an insulator's band edges, were calculated once beforehand, and aren't among this design's timed runs.", "check_against_measurements": {"summary": "No measurement of wetting was found for these crystals, so the values are unchecked. On insulating oxides and halides, the same method's changes were 0.73 J/m² off, against 0.84 for predicting none.", "properties": {}}, "warnings": ["The film is perfectly ordered, and none of its elements is let gather at a face. Its contact angle is only formal."], "work_of_adhesion_J_per_m2": 2.3, "work_to_part_J_per_m2": 2.3, "work_to_part_before_sides_relax_J_per_m2": 2.95, "work_to_part_by_PET_MAD_J_per_m2": 1.75, "given_back_as_sides_relax_J_per_m2": {"film": 0.41, "ceramic": 0.23}, "contact_angle_degrees": 81, "metal_surface_energy_J_per_m2": 2.0, "ceramic_surface_energy_mean_of_both_faces_J_per_m2": 1.72, "first_layer_above_highest_ceramic_atom_angstrom": 1.75, "first_layer_to_nearest_ceramic_atom": {"Al–Ge": {"least_angstrom": 2.43, "mean_angstrom": 2.78, "film_atoms": 9, "film_atoms_near_the_least": 4, "near_means_within_angstrom": 0.35}, "Al–Ni": {"least_angstrom": 2.38, "mean_angstrom": 2.6, "film_atoms": 9, "film_atoms_near_the_least": 6, "near_means_within_angstrom": 0.35}, "Ni–Ge": {"least_angstrom": 2.31, "mean_angstrom": 2.56, "film_atoms": 9, "film_atoms_near_the_least": 7, "near_means_within_angstrom": 0.35}, "Ni–Ni": {"least_angstrom": 2.46, "mean_angstrom": 2.82, "film_atoms": 9, "film_atoms_near_the_least": 5, "near_means_within_angstrom": 0.35}}, "in_the_top_angstrom_of_a_cell_of_the_bare_face": "2 Ge and 2 Ni", "area_angstrom2": 100.3, "film_principal_strains": [0.012, -0.0461], "angle_as_laid_between_film_shortest_in_plane_bond_and_face_shortest_repeat_degrees": 36.9, "k_mesh": [3, 2, 1], "crystals": ["NiGe is indexed in Pnma, with a = 5.301 Å, b = 3.433 Å, c = 5.782 Å, as DFT relaxed it. It started from the Crystallography Open Database's entry 9008935, which PET-MAD relaxed first.", "NiAl is indexed in Pm-3m, with a = 2.857 Å, as DFT relaxed it. It started from the Crystallography Open Database's entry 9008802, which PET-MAD relaxed first."], "structure_relaxed_by_PET_MAD": {"cell_angstrom": [[-8.674, 0.0, 0.0], [0.0, -11.564, 0.0], [0.0, 0.0, 26.635]], "elements": ["Ge", "Ge", "Ge", "Ge", "Ni", "Ni", "Ni", "Ni", "Ni", "Ni", "Ni", "Ni", "Ge", "Ge", "Ge", "Ge", "Ge", "Ge", "Ge", "Ge", "Ni", "Ni", "Ni", "Ni", "Ni", "Ni", "Ni", "Ni", "Ge", "Ge", "Ge", "Ge", "Ge", "Ge", "Ge", "Ge", "Ni", "Ni", "Ni", "Ni", "Ni", "Ni", "Ni", "Ni", "Ge", "Ge", "Ge", "Ge", "Ge", "Ge", "Ge", "Ge", "Ni", "Ni", "Ni", "Ni", "Ni", "Ni", "Ni", "Ni", "Ge", "Ge", "Ge", "Ge", "Al", "Al", "Al", "Al", "Al", "Al", "Al", "Al", "Al", "Ni", "Ni", "Ni", "Ni", "Ni", "Ni", "Ni", "Ni", "Ni", "Al", "Al", "Al", "Al", "Al", "Al", "Al", "Al", "Al", "Ni", "Ni", "Ni", "Ni", "Ni", "Ni", "Ni", "Ni", "Ni", "Al", "Al", "Al", "Al", "Al", "Al", "Al", "Al", "Al", "Ni", "Ni", "Ni", "Ni", "Ni", "Ni", "Ni", "Ni", "Ni", "Al", "Al", "Al", "Al", "Al", "Al", "Al", "Al", "Al", "Ni", "Ni", "Ni", "Ni", "Ni", "Ni", "Ni", "Ni", "Ni"], "positions_angstrom": [[-2.735, -3.651, 5.501], [-2.735, -9.433, 5.501], [-7.071, -5.02, 5.5], [-7.071, -10.802, 5.5], [-4.778, -4.73, 5.89], [-4.778, -10.512, 5.89], [-0.441, -3.944, 5.889], [-0.441, -9.725, 5.889], [-6.066, -0.947, 6.836], [-6.066, -6.729, 6.836], [-1.729, -1.944, 6.836], [-1.729, -7.726, 6.836], [-8.047, -2.131, 6.747], [-8.047, -7.913, 6.747], [-3.71, -0.76, 6.747], [-3.71, -6.542, 6.747], [-5.585, -3.284, 7.448], [-5.585, -9.066, 7.448], [-1.247, -5.39, 7.448], [-1.247, -11.172, 7.448], [-7.528, -4.659, 7.849], [-7.528, -10.441, 7.849], [-3.192, -4.014, 7.849], [-3.192, -9.796, 7.849], [-0.14, -1.108, 8.862], [-0.14, -6.89, 8.862], [-4.478, -1.783, 8.862], [-4.478, -7.564, 8.862], [-2.131, -2.394, 9.092], [-2.131, -8.176, 9.092], [-6.468, -0.497, 9.092], [-6.468, -6.279, 9.092], [-8.214, -3.349, 9.616], [-8.212, -9.122, 9.606], [-3.874, -5.31, 9.663], [-3.865, -11.1, 9.624], [-1.506, -4.689, 9.802], [-1.505, -10.449, 9.782], [-5.835, -3.993, 9.792], [-5.827, -9.764, 9.779], [-2.82, -1.14, 10.893], [-2.8, -6.921, 10.929], [-7.184, -1.761, 10.928], [-7.177, -7.516, 10.921], [-4.86, -2.485, 11.267], [-4.802, -8.18, 11.164], [-0.533, -0.436, 11.236], [-0.476, -6.242, 11.221], [-2.291, -3.461, 11.779], [-2.248, -9.304, 11.868], [-6.592, -5.15, 11.809], [-6.651, -10.986, 11.686], [-4.23, -4.692, 12.115], [-4.336, -10.373, 11.928], [-8.657, -4.029, 11.898], [-8.607, -9.775, 11.912], [-5.806, -1.094, 12.974], [-5.434, -6.801, 12.943], [-1.486, -1.694, 13.052], [-0.91, -7.714, 12.996], [-7.854, -2.31, 13.141], [-7.144, -8.342, 13.078], [-3.573, -0.639, 13.028], [-2.936, -6.424, 13.171], [-5.414, -4.593, 14.631], [-1.528, -3.264, 14.922], [-6.266, -2.017, 15.121], [-4.496, -7.098, 15.136], [-0.602, -5.82, 14.791], [-3.468, -9.666, 14.783], [-8.44, -8.368, 15.158], [-2.374, -12.271, 15.168], [-7.271, -10.964, 14.769], [-7.806, -3.92, 14.995], [-3.936, -2.59, 14.604], [-0.034, -1.298, 15.105], [-6.904, -6.485, 15.04], [-3.016, -5.124, 15.095], [-5.908, -8.982, 14.998], [-2.141, -7.718, 15.135], [-4.864, -11.57, 15.006], [-1.047, -10.302, 14.98], [-7.335, -5.168, 17.03], [-3.495, -3.828, 16.999], [-8.276, -2.615, 17.07], [-6.378, -7.727, 17.081], [-2.534, -6.427, 17.102], [-5.408, -10.308, 17.026], [-1.559, -9.04, 17.072], [-4.418, -1.33, 17.023], [-0.57, -11.571, 17.069], [-5.885, -3.26, 17.106], [-1.988, -1.968, 17.135], [-6.847, -12.235, 17.035], [-4.933, -5.758, 17.063], [-1.073, -4.519, 17.005], [-3.955, -8.399, 17.046], [-0.127, -7.06, 17.08], [-3.022, -10.951, 17.033], [-7.796, -9.679, 17.059], [-5.4, -4.522, 19.114], [-1.544, -3.237, 19.114], [-6.364, -1.952, 19.114], [-4.436, -7.092, 19.114], [-0.581, -5.807, 19.114], [-3.472, -9.662, 19.114], [-8.291, -8.377, 19.114], [-2.508, -12.231, 19.114], [-7.328, -10.946, 19.114], [-7.809, -3.88, 19.114], [-3.954, -2.595, 19.114], [-0.099, -1.31, 19.114], [-6.846, -6.45, 19.114], [-2.99, -5.165, 19.114], [-5.882, -9.019, 19.114], [-2.026, -7.734, 19.114], [-4.918, -11.589, 19.114], [-1.063, -10.304, 19.114], [-7.328, -5.165, 21.135], [-3.472, -3.88, 21.135], [-8.291, -2.595, 21.135], [-6.364, -7.734, 21.135], [-2.508, -6.45, 21.135], [-5.4, -10.304, 21.135], [-1.544, -9.019, 21.135], [-4.436, -1.31, 21.135], [-0.581, -11.589, 21.135], [-5.882, -3.237, 21.135], [-2.026, -1.952, 21.135], [-6.846, -12.231, 21.135], [-4.918, -5.807, 21.135], [-1.063, -4.522, 21.135], [-3.954, -8.377, 21.135], [-0.099, -7.092, 21.135], [-2.99, -10.946, 21.135], [-7.809, -9.662, 21.135]]}, "structure_relaxed_by_DFT": {"cell_angstrom": [[-8.674, 0.0, 0.0], [0.0, -11.564, 0.0], [0.0, 0.0, 26.635]], "elements": ["Ge", "Ge", "Ge", "Ge", "Ni", "Ni", "Ni", "Ni", "Ni", "Ni", "Ni", "Ni", "Ge", "Ge", "Ge", "Ge", "Ge", "Ge", "Ge", "Ge", "Ni", "Ni", "Ni", "Ni", "Ni", "Ni", "Ni", "Ni", "Ge", "Ge", "Ge", "Ge", "Ge", "Ge", "Ge", "Ge", "Ni", "Ni", "Ni", "Ni", "Ni", "Ni", "Ni", "Ni", "Ge", "Ge", "Ge", "Ge", "Ge", "Ge", "Ge", "Ge", "Ni", "Ni", "Ni", "Ni", "Ni", "Ni", "Ni", "Ni", "Ge", "Ge", "Ge", "Ge", "Al", "Al", "Al", "Al", "Al", "Al", "Al", "Al", "Al", "Ni", "Ni", "Ni", "Ni", "Ni", "Ni", "Ni", "Ni", "Ni", "Al", "Al", "Al", "Al", "Al", "Al", "Al", "Al", "Al", "Ni", "Ni", "Ni", "Ni", "Ni", "Ni", "Ni", "Ni", "Ni", "Al", "Al", "Al", "Al", "Al", "Al", "Al", "Al", "Al", "Ni", "Ni", "Ni", "Ni", "Ni", "Ni", "Ni", "Ni", "Ni", "Al", "Al", "Al", "Al", "Al", "Al", "Al", "Al", "Al", "Ni", "Ni", "Ni", "Ni", "Ni", "Ni", "Ni", "Ni", "Ni"], "positions_angstrom": [[-2.735, -3.651, 5.501], [-2.735, -9.433, 5.501], [-7.071, -5.02, 5.5], [-7.071, -10.802, 5.5], [-4.778, -4.73, 5.89], [-4.778, -10.512, 5.89], [-0.441, -3.944, 5.889], [-0.441, -9.725, 5.889], [-6.066, -0.947, 6.836], [-6.066, -6.729, 6.836], [-1.729, -1.944, 6.836], [-1.729, -7.726, 6.836], [-8.047, -2.131, 6.747], [-8.047, -7.913, 6.747], [-3.71, -0.76, 6.747], [-3.71, -6.542, 6.747], [-5.585, -3.284, 7.448], [-5.585, -9.066, 7.448], [-1.247, -5.39, 7.448], [-1.247, -11.172, 7.448], [-7.528, -4.659, 7.849], [-7.528, -10.441, 7.849], [-3.192, -4.014, 7.849], [-3.192, -9.796, 7.849], [-0.14, -1.108, 8.862], [-0.14, -6.89, 8.862], [-4.478, -1.783, 8.862], [-4.478, -7.564, 8.862], [-2.131, -2.394, 9.092], [-2.131, -8.176, 9.092], [-6.468, -0.497, 9.092], [-6.468, -6.279, 9.092], [-8.267, -3.366, 9.614], [-8.252, -9.112, 9.567], [-3.934, -5.298, 9.624], [-3.909, -11.116, 9.555], [-1.558, -4.686, 9.842], [-1.538, -10.453, 9.776], [-5.883, -3.979, 9.832], [-5.865, -9.752, 9.759], [-2.869, -1.124, 10.864], [-2.823, -6.881, 10.881], [-7.205, -1.776, 10.892], [-7.222, -7.507, 10.9], [-4.872, -2.475, 11.284], [-4.82, -8.175, 11.14], [-0.558, -0.443, 11.211], [-0.493, -6.212, 11.231], [-2.371, -3.436, 11.828], [-2.312, -9.29, 11.818], [-6.677, -5.156, 11.843], [-6.712, -10.985, 11.643], [-4.287, -4.715, 12.084], [-4.393, -10.376, 11.798], [-8.722, -4.006, 11.983], [-8.659, -9.779, 11.85], [-5.821, -1.06, 12.92], [-5.489, -6.835, 12.906], [-1.533, -1.647, 13.007], [-0.958, -7.738, 12.926], [-7.883, -2.217, 13.106], [-7.205, -8.365, 13.028], [-3.578, -0.507, 12.998], [-3.022, -6.495, 13.115], [-5.425, -4.638, 14.585], [-1.563, -3.306, 14.786], [-6.205, -2.088, 15.027], [-4.536, -7.143, 15.066], [-0.622, -5.858, 14.634], [-3.519, -9.708, 14.746], [-8.514, -8.425, 15.073], [-2.466, -12.397, 15.132], [-7.298, -11.032, 14.693], [-7.826, -3.945, 14.861], [-3.924, -2.76, 13.997], [-0.09, -1.344, 15.076], [-6.951, -6.53, 14.982], [-3.021, -5.174, 15.01], [-5.982, -9.002, 14.948], [-2.184, -7.756, 15.061], [-4.893, -11.624, 14.976], [-1.098, -10.398, 14.917], [-7.37, -5.198, 16.927], [-3.514, -3.836, 16.87], [-8.289, -2.663, 16.976], [-6.412, -7.754, 17.005], [-2.558, -6.458, 17.015], [-5.441, -10.337, 16.94], [-1.598, -9.078, 16.986], [-4.45, -1.356, 16.988], [-0.588, -11.601, 16.997], [-5.92, -3.304, 17.048], [-1.97, -2.013, 17.082], [-6.86, -12.279, 16.929], [-4.949, -5.769, 16.962], [-1.102, -4.558, 16.856], [-3.993, -8.431, 16.969], [-0.168, -7.082, 16.97], [-3.057, -10.984, 16.942], [-7.822, -9.719, 16.948], [-5.41, -4.55, 19.027], [-1.554, -3.265, 19.027], [-6.373, -1.98, 19.027], [-4.446, -7.119, 19.027], [-0.59, -5.834, 19.027], [-3.482, -9.689, 19.027], [-8.301, -8.404, 19.027], [-2.518, -12.259, 19.027], [-7.337, -10.974, 19.027], [-7.819, -3.907, 19.027], [-3.964, -2.622, 19.027], [-0.109, -1.338, 19.027], [-6.855, -6.477, 19.027], [-3.0, -5.192, 19.027], [-5.892, -9.047, 19.027], [-2.036, -7.762, 19.027], [-4.928, -11.616, 19.027], [-1.072, -10.332, 19.027], [-7.337, -5.192, 21.047], [-3.482, -3.907, 21.047], [-8.301, -2.622, 21.047], [-6.374, -7.762, 21.047], [-2.518, -6.477, 21.047], [-5.41, -10.332, 21.047], [-1.554, -9.047, 21.047], [-4.446, -1.338, 21.047], [-0.59, -11.616, 21.047], [-5.892, -3.265, 21.047], [-2.036, -1.98, 21.047], [-6.855, -12.259, 21.047], [-4.928, -5.834, 21.047], [-1.072, -4.55, 21.047], [-3.964, -8.404, 21.047], [-0.108, -7.119, 21.047], [-3.0, -10.974, 21.047], [-7.819, -9.689, 21.047]]}, "run_times": ["search of a film's placings with PET-MAD (136 atoms): 85 s on 16 vCPUs (AMD EPYC).", "r²SCAN+rVV10 relaxation of a slab, 5 runs (64 to 136 atoms): 45 to 1,580 s each on 16 vCPUs (AMD EPYC, Intel Xeon)."]}